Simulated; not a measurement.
{"formula": "HfTiGe4", "space_group": "Amm2", "property": "orbital make-up of the electronic states", "method": {"name": "r²SCAN, with Löwdin's projections of the states", "program": "our DFT code", "known_error": "In our tests on 61 crystals, our DFT code and VASP agreed within 0.05 eV on a centre and 1 point on a share nine times in ten, but another choice of orbitals often changes a share by 10 to 60% of itself, and typically moves a centre by 0.1 eV, or by 0.3 for an early metal's d and 0.7 for a metal's p."}, "notes": ["Our DFT code projects the states on free atoms' orbitals, made orthogonal by Löwdin's method, and our own script averages over energy, so counts and shares are approximate.", "A shell's centre is the mean energy of the middle 80% of its filled states, over all its element's atoms, and its marks are the means around their 10% and 90% points. Its count includes its share of the bonds, so a formally empty shell has one too.", "Energies are from the Fermi level, and states are counted down to −17 eV. A shell may have gaps between its marks, so its centre is a mean and needn't be a level. Weight in a distant band can pull a mark far out, and the centre too.", "Densities of states are of both spins, and are converged to about 5%, except beside narrow peaks and in dips. Those at the Fermi level are averaged over about 0.1 eV, so beside a steep edge they take in its tail.", "The rest of the states lies in shells that aren't named, such as most elements' outer s, or in no orbital, as between the atoms. Most metals' empty p shells aren't projected on, so their neighbours' counts and shares take in part of that weight.", "These states are calculated without spin–orbit coupling, which would split Hf 5d."], "structure": {"cell": {"a": 3.709, "b": 3.725, "c": 14.726}, "sites": [["Hf", "2a", 0, 0, 0], ["Ti", "2b", 0.5, 0, 0.2132], ["Ge", "2a", 0, 0, 0.3533], ["Ge", "2a", 0, 0, 0.6723], ["Ge", "2b", 0.5, 0, 0.5525], ["Ge", "2b", 0.5, 0, 0.8527]], "relaxed_in": "r²SCAN", "starting_structure": "a calculated one, made by putting other elements into a structure from the Materials Project or the Crystallography Open Database and relaxing it with the learned potential PET-OMat"}, "values": {"filled_shells": {"Hf 5d": {"electrons_per_atom": 3.3, "centre_eV": -3.29, "lower_mark_eV": -8.7, "upper_mark_eV": -1.0}, "Ti 3d": {"electrons_per_atom": 3.0, "centre_eV": -2.32, "lower_mark_eV": -6.2, "upper_mark_eV": -0.6}, "Ge 4s": {"electrons_per_atom": 1.4, "centre_eV": -9.29, "lower_mark_eV": -12.4, "upper_mark_eV": -4.1}, "Ge 4p": {"electrons_per_atom": 2.8, "centre_eV": -4.21, "lower_mark_eV": -9.5, "upper_mark_eV": -1.6}}, "states_at_the_fermi_level_per_eV_per_atom": 0.27, "mean_states_per_eV_per_atom_in_ranges_from_the_fermi_level": {"−1.5 to 0 eV": 0.27, "−0.3 to 0 eV": 0.15, "0 to 0.3 eV": 0.5, "0 to 1.5 eV": 0.64}, "shares_at_the_fermi_level_percent": {"Ti 3d": 41, "Ge 4p": 27, "Hf 5d": 20, "Ge 4s": 9, "the rest": 4}, "states_at_the_fermi_level_per_eV_per_atom_of_its_element": {"Hf 5d": 0.33, "Ti 3d": 0.65, "Ge 4s": 0.035, "Ge 4p": 0.11}}, "ground_state": {"method": "r²SCAN", "program": "our DFT code", "energy_above_hull_meV_per_atom": 52, "magnetic_order": "none"}, "notes_on_the_results": {"notes": ["Within 1.5 eV of the Fermi level the density of states, per eV and atom and averaged over about 0.1 eV, is highest (0.99) at +1.40 eV. Within 1.5 eV of the Fermi level it is lowest (0.12) at −0.20 eV."]}, "run_times": {"this_property": ["Our DFT code, r²SCAN single point with density of states (6 atoms, 10×10×10 k-mesh, 18×18×18 k-mesh for the density of states): 56 s on 16 vCPUs (AMD EPYC)."]}}